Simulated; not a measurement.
{"formula": "CdZn2S3", "space_group": "Cc", "property": "point defect", "of": {"defect": "interstitial S"}, "method": {"name": "HSE06 supercell at one k-point, with the atoms held where r²SCAN left them after a search in PBEsol, and corrected for its size", "program": "VASP 6.6.1, with our DFT code for the band gap and the permittivities, and pydefect 0.10.1 for the correction", "known_error": "This sort of defect wasn't checked systematically, but donors' levels deeper than 0.1 eV were 0.3 eV from measured ones on average, and anion vacancies' 0.5 eV."}, "notes": ["Charges from +2 to −2 were calculated, in a supercell of 48 atoms whose images lie 10.3 Å apart. There, at one mean-value k-point, away from Γ, VASP relaxed 16 defect structures with PBEsol, and then, with r²SCAN, the best at each charge that the defect held. A relaxation stops, often at its first step in the second functional, once it is predicted to gain under 4 meV more in the first or 8 meV in the second, and that gain is counted. One that runs out of steps may have up to 50 meV left. The size correction (after Kumagai and Oba) uses a static permittivity of 8.8 to 8.9 by axis.", "VASP then ran HSE06 on six of the defect's structures and on the perfect cell, with the atoms held. Those are the states that were stable in r²SCAN or might become so, and the hybrid hasn't tested any other charge. The valence-band top is the perfect cell's highest level, moved by r²SCAN's step from its k-point to the true top, and the gap of 2.8 eV is HSE06's by our DFT code.", "Each charge's spin was chosen at a k-point that splits degenerate levels, and in PBEsol unless another came close there, so a higher one may be the true one. Only its likeliest places were calculated, so a lower one may have been missed. Only the nearest neighbours are listed, so longer bonds may be left out.", "The remaining notes are on the crystal's structure and ground state.", "The gap in r²SCAN is typically 20 to 30% too narrow, by our tests."], "caution": "Some of these results are doubtful; see the notes after them.", "structure": {"cell": {"a": 6.787, "b": 11.804, "c": 6.76, "beta": 109.08}, "sites": [["Cd", "4a", 0, 0.0869, 0], ["Zn", "4a", 0.0004, 0.417, 0.0028], ["Zn", "4a", 0.0017, 0.2547, 0.5038], ["S", "4a", 0.1053, 0.4185, 0.3696], ["S", "4a", 0.1357, 0.2625, 0.8717], ["S", "4a", 0.1386, 0.0947, 0.3946]], "relaxed_in": "r²SCAN", "starting_structure": "a calculated one from the Alexandria database"}, "values": {"host_band_gap_eV": 2.82, "stable_charges": [1, 0], "transition_levels": [{"charges": "+1/0", "above_valence_band_eV": 0.55, "below_conduction_band_eV": 2.27}]}, "ground_state": {"method": "r²SCAN", "program": "our DFT code", "energy_above_hull_meV_per_atom": 10, "magnetic_order": "none"}, "notes_on_the_results": {"notes": ["As the Fermi level rises through the gap, the defect's charge goes from +1 to 0. (+1/0) lies 0.55 eV above the valence-band top and 2.27 eV below the conduction-band bottom. No negative state was found to be stable in the gap (though the crossing (0/−2) lies only 0.20 eV inside the conduction band).", "Counting from the valence-band top, the study from r²SCAN's energies, in the same gap, has (+1/0) at 0.63 eV.", "At a charge of 0, it has 1 S at 2.08 Å and 1 Zn at 2.22 Å, and one S atom has moved 0.9 Å away from it. At a charge of +1, with one unpaired electron and 73% of the atoms' spin on two S, it has 1 S at 2.00 Å and 1 Zn at 2.32 Å, and one S atom has moved 0.9 Å away from it.", "HSE06 often makes so wide a gap too narrow, by a few tenths of an eV or, in the widest, by over 2 eV, so levels may lie further from one edge or both than is given, and one just inside the true gap may be missed."]}, "run_times": {"this_property": ["Our DFT code, r²SCAN single point (12 atoms, 36 k-points): 7 s on 4 vCPUs (AMD EPYC 9R45).", "Our DFT code, HSE06 single point (12 atoms, 36 k-points): 59 s on 16 vCPUs (AMD EPYC).", "Our DFT code, r²SCAN single point with band energies (12 atoms, 80 k-points, bands at 4 k-points): 21 s on 4 vCPUs (AMD EPYC).", "Our DFT code, r²SCAN DFPT Γ-point phonons, permittivity and Born charges with their ground state (12 atoms, 4×4×4 k-mesh, further k-points of its own for the field's response): 87 s on 16 vCPUs (AMD EPYC).", "pydefect, finite-size charge corrections, 29 runs: 2 to 3 s each on 4 vCPUs, summing to 64 s.", "Its runs, timed or not, include those on the perfect crystal, and the semilocal search for the defect's structures."]}}